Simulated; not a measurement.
{"formula": "MgZnO2", "space_group": "Pmc2_1", "property": "point defect", "of": {"defect": "F on O's site", "site": ["O", "2a", 0, 0.1638, 0.6163]}, "method": {"name": "r²SCAN supercell at one k-point, searched from several starting structures in PBEsol, corrected for its size, and set against HSE06's band edges, with the energies of the states that are stable or nearly so from a larger supercell of 160 atoms", "program": "VASP 6.6.1, with our DFT code for the band edges and the permittivity, and pydefect 0.10.1 for the correction", "known_error": "Twenty donors' levels were 0.15 eV from measured ones on average, but the seven deeper than 0.1 eV were 0.4 off and the worst 1.4; formation energies were 0.5 eV off for Schottky and Frenkel pairs, nearly all in halides, and a like calculation of neutral oxygen vacancies was 0.8 eV off; those tests had no larger supercell."}, "notes": ["A DX centre isn't ruled out, since the search has missed that deep state of charge −1 in other such donors. Only the nearest neighbours are listed, so longer bonds may be left out. An element's sites are numbered in the order in which the structure lists them. HSE06 often makes so wide a gap too narrow, by a few tenths of an eV or, in the widest, by over 2 eV, so levels may lie further from one edge or both than is given, and one just inside the true gap may be missed. The edges' error also passes into the formation energies of charged states, and of those with a shallow or localised carrier.", "The remaining notes are on the crystal's structure and ground state.", "The gap in r²SCAN is typically 20 to 30% too narrow, by our tests."], "caution": "Some of these results are doubtful; see the notes after them.", "values": {"host_band_gap_eV": 3.86, "stable_charges": [1, 0], "transition_levels": [{"charges": "+1/0", "above_valence_band_eV": 3.77, "below_conduction_band_eV": 0.08, "kind": "shallow donor"}], "formation_energy_with_fermi_level_at_valence_band_top_eV": {"+1": -2.21, "0": 1.56}, "formation_energy_with_fermi_level_in_mid_gap_eV": -0.28, "growth_for_these_energies": {"favours_the_defect": "most", "chemical_potentials_from_elements_at_0_K_eV": {"F": -4.42, "O": -3.27}, "in_equilibrium_with": ["the phases into which the crystal would decompose, in its place", "elemental Zn", "solid MgF₂ from the Materials Project"]}}, "structure": {"cell": {"a": 3.265, "b": 5.614, "c": 5.153}, "sites": [["Mg", "2a", 0, 0.1706, 0], ["Zn", "2b", 0.5, 0.3329, 0.5002], ["O", "2a", 0, 0.1638, 0.6163], ["O", "2b", 0.5, 0.3324, 0.1146]], "relaxed_in": "r²SCAN", "starting_structure": "an ordered model of a disordered alloy, made by putting other elements into a structure from the Materials Project or the Crystallography Open Database and relaxing it with the learned potential PET-OMat"}, "ground_state": {"method": "r²SCAN", "program": "our DFT code", "energy_above_hull_meV_per_atom": 51, "magnetic_order": "none"}, "notes_on_the_results": {"notes": ["Charges from +1 to −1 were calculated, in a supercell of 64 atoms whose images lie 10.0 Å apart. There, at one mean-value k-point, away from Γ, VASP relaxed 20 defect structures with PBEsol, and then, with r²SCAN, the best at each charge that the defect held. A relaxation stops, often at its first step in the second functional, once it is predicted to gain under 4 meV more in the first or 8 meV in the second, and that gain is counted. One that runs out of steps may have up to 50 meV left. The size correction (after Kumagai and Oba) uses a static permittivity of 6.5 to 7.7 by axis. Each of two sites of O had its own search through the charges. The numbers here are for the site O1, on which the defect costs least in r²SCAN, to within 0.05 eV, at a charge of +1.", "Aligned by the mean electrostatic potential, HSE06's valence-band top lies 0.91 eV below r²SCAN's, and its conduction-band bottom 0.29 eV above r²SCAN's, whose gap is 2.66 eV with the supercell's settings. Unless it is said below, a deep level stays put while those edges move, so its depth changes by that edge's shift.", "With r²SCAN, VASP also relaxed the states that are stable or nearly so in a larger supercell, of 160 atoms whose images lie 13.1 Å apart, and corrected them likewise. That changed their energies by +0.02 eV at +1. The results include those changes, while the structures and any other state's energy are the first cell's. Counting from the valence-band top, the first cell alone gave (+1/0) shallow, about 0.084 eV from the conduction-band bottom by a hydrogen-like model.", "The level (+1/0) is shallow: no deeper state of its electron was found by a search that began in PBEsol, and a hydrogen-like model with a calculated band mass of 0.3 free-electron masses binds it by roughly 0.084 eV.", "At a charge of +1, it has 2 Mg at 2.01 Å and 2 Zn at 2.31 Å, where O had 2 Mg at 1.97 Å and 2 Zn at 1.98 Å.", "These energies put the crystal 51 meV per atom above its competing phases of other formulas, so it is taken as level with them, which narrows the chemical potentials' range or fixes them.", "The levels on the other site are only for information, and are from r²SCAN's energies in the first supercell, counted from HSE06's valence-band top. On O2 it costs 0.05 eV more in mid-gap, and has (+1/0) shallow, about 0.084 eV from the conduction-band bottom by a hydrogen-like model.", "F₂ and O₂ are taken as no richer than at 1000 K and 1 bar, and all else is at 0 K. With the Fermi level less than 2.21 eV above the valence-band top its energy is below zero, so it would form until it had pushed the Fermi level back. No growth is in equilibrium with so unstable a crystal. Its own atoms' chemical potentials are on average 0.05 eV higher than those that are used, and one element's may be several times that, which would shift the formation energies, but not the levels.", "Another form of this crystal is 1 meV per atom lower, so this one may be unstable to a distortion that this supercell can't hold."]}, "run_times": {"this_property": ["Our DFT code, r²SCAN single point (8 atoms, 90 k-points): 12 s on 4 vCPUs (Intel Xeon).", "Our DFT code, HSE06 single point with band energies (8 atoms, 108 k-points, bands at 4 k-points): 38 s on 16 vCPUs (AMD EPYC).", "Our DFT code, r²SCAN single point with band energies (8 atoms, 250 k-points, bands at 4 k-points): 14 s on 4 vCPUs (Intel Xeon).", "Our DFT code, r²SCAN DFPT Γ-point phonons, permittivity and Born charges with their ground state (8 atoms, 160 k-points, further k-points of its own for the field's response): 16 s on 16 vCPUs (AMD EPYC).", "pydefect, finite-size charge corrections, 19 runs: 2 to 3 s each on 4 vCPUs (AMD EPYC), summing to 46 s.", "Its runs, timed or not, include those on the perfect crystal, and any on an element, but not those behind its hull of competing phases."]}}